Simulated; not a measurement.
{"material": "amorphous C₆₀B₁₈N₁₇H₅ at 2.467 g/cm³", "nominal_atomic_percent": {"B": 18.0, "C": 60.0, "H": 5.0, "N": 17.0}, "how_its_cells_were_made": "Learned potentials (NEPs) cooled 6 melts of about 105 atoms (starting temperature 4000 K) at 35 K/ps, at the stated density. Of several coolings of each, the amorphous one of lowest energy was annealed by the learned potential PET-MAD. The amorphous ones were 3 from NEP89. VASP, in r²SCAN+rVV10 without spin, then relaxed each glass's atoms at 0 K. Springs hindered gas molecules from forming while it was hot. The density is an input. So fast a quench leaves far more dangling bonds than a real film has, and the composition may really crystallise or unmix.", "cells": 3, "density": {"method": "It's an input.", "g_per_cm3": 2.47}, "pressure": {"method": "The static pressure at that density, in r²SCAN+rVV10 by our DFT code.", "known_error": "It was within 1.5 GPa of VASP's in 19 films. It depends on the quench, and isn't a prediction of a deposited film's stress.", "gpa": 2.4}, "thermal_conductivity": {"method": "Calculated by the harmonic theory of Allen and Feldman, in r²SCAN+rVV10 without spin, by our plane-wave PAW DFT code. That relaxed each cell's atoms again at its volume, to 0.003 eV/Å, and found its force constants by perturbation theory, at 500 eV and the k-point (¼, ¼, ¼). They were interpolated to 4×4×4 wavevectors. The long-ranged forces of the Born charges are left out in every cell, where the filled and empty levels at that k-point, which may be a defect's, lie within 0.5 eV, and the levels there are smeared by 0.05 eV. A mode's diffusivity sums its couplings to the others by the heat flux, and we gave that sum's delta function a Gaussian's standard deviation of 2.5 to 2.6 meV, which is four spacings of the lower half of the modes. The modes have Bose–Einstein statistics, and the structure is frozen at every temperature. Anharmonicity, the long free paths of sound waves, any electrons' heat and a film's interfaces are left out.", "known_error": "It failed its check, and can read far too low. For 17 films of silicon nitride, silicon and carbon at room temperature, it gave a median 0.7 of the measured value, and 0.4 to 1.0 for eight in ten. It told them apart no better than one constant does. Hydrogenated silicon came out at a third of the measured value, and a bulk diamond-like carbon at under a tenth. Three carbon films read 0.8 to 1.5 at room temperature, and 0.4 to 0.9 at 100 K.", "numerical_tests": "In tests on ten networks' cells, more k-points moved the value at 300 K by 1% or less, and the Born charges' forces by up to 3%. Twice the atoms raised silicon's by 11%. VASP's force constants, with our own sum, agreed within about 1% in one cell.", "cautions": ["Some of these results are doubtful; see the notes after them."], "at_300_k_w_per_m_k": 1.75, "its_standard_error_over_the_cells": 0.1, "by_cell_at_300_k_w_per_m_k": {"1": 1.68, "2": 1.97, "3": 1.6}, "thermal_diffusivity_at_300_k_mm2_per_s": 0.882, "by_temperature_w_per_m_k": {"100 K": 0.433, "150 K": 0.788, "200 K": 1.14, "250 K": 1.47, "300 K": 1.75, "400 K": 2.17, "500 K": 2.45, "600 K": 2.65}, "notes_on_the_results": {"cautions": ["In every cell, halving or doubling the Gaussian changes the value at 100 K by 19 to 25%."]}}, "minimum_thermal_conductivity": {"method": "Cahill and Pohl's formula, for comparison, with the speeds of sound from Voigt's averages of VASP's r²SCAN+rVV10 elastic constants. For those a learned potential proposed how the ions follow a strain.", "known_error": "For 17 films, the value at 300 K was a median 0.75 of the measured one, and 0.55 to 1.5 for eight in ten. It told them apart no better than one constant does.", "longitudinal_and_transverse_speeds_km_per_s": [12.1, 7.1], "at_300_k_w_per_m_k": 1.9, "at_high_temperature_w_per_m_k": 3.7}, "thermodynamics": {"method": "Our harmonic sums over the same r²SCAN+rVV10 modes of our DFT code, at constant volume.", "known_error": "They weren't checked against measurements. They leave out anharmonicity, expansion, the glass transition and the configurational entropy.", "heat_capacity_j_per_g_k": {"100 K": 0.132, "150 K": 0.285, "200 K": 0.459, "250 K": 0.636, "300 K": 0.804, "400 K": 1.1, "500 K": 1.32, "600 K": 1.49}, "vibrational_entropy_at_300_k_j_per_k_and_mole_of_atoms": 5.74, "zero_point_energy_mev_per_atom": 164.0}, "vibrations": {"method": "Our sums over the same harmonic r²SCAN+rVV10 modes and Allen–Feldman diffusivities of our DFT code, with the cells pooled. A participation ratio is 1 where all atoms share a mode's energy equally.", "known_error": "They weren't checked against measurements. In four cells of various glasses, VASP's wavenumbers agreed within about 5 cm⁻¹ (root mean square). So small a cell describes the lowest band poorly, and overstates a localised mode's participation ratio.", "columns": ["per cent of the modes", "their mean diffusivity in mm²/s", "per cent of the conductivity at 300 K", "their mean participation ratio at Γ"], "by_wavenumber_per_cm": {"0 to 200": [3.3, 1.794, 17.4, 0.34], "200 to 400": [11.6, 0.994, 29.4, 0.41], "400 to 600": [16.0, 0.839, 25.7, 0.48], "600 to 800": [18.6, 0.74, 17.9, 0.48], "800 to 1000": [12.3, 0.681, 6.7, 0.36], "1000 to 1200": [12.9, 0.372, 2.2, 0.32], "1200 to 1400": [13.6, 0.181, 0.6, 0.28], "1400 to 1600": [8.4, 0.077, 0.1, 0.14], "1600 to 1800": [1.6, 0.025, 0.0, 0.06], "2400 to 2600": [0.1, 0.0, 0.0, 0.01], "2600 to 2800": [0.1, 0.0, 0.0, 0.01], "2800 to 3000": [0.3, 0.0, 0.0, 0.01], "3000 to 3200": [0.4, 0.0, 0.0, 0.01], "3200 to 3400": [0.2, 0.0, 0.0, 0.01], "3400 to 3600": [0.4, 0.0, 0.0, 0.01]}}, "notes_on_the_results": {"remarks": ["3 of the 6 melts ended with crystallites or stacked layers, and are left out."]}, "run_times": ["r²SCAN+rVV10 relaxation, perturbation theory and Allen–Feldman sums in our DFT code, 3 runs (105 atoms): 345 to 381 s each on 16 vCPUs (AMD EPYC)."]}